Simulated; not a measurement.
{"material": "Pm-3m YPt₃(111) on R-3m PdCoO₂(0001)", "family": "joints between two conductors", "design": {"substrate": "PdCoO2", "film": "YPt3", "fit": 1}, "method": "One abrupt interface between two stoichiometric slabs in vacuum, at 0 K, with the film strained to the substrate. Each crystal was relaxed beforehand in r²SCAN+rVV10 in VASP. The learned potential PET-MAD ranked its faces and endings, and with D3 chose the arrangement, and but for a ferromagnet set the film's thinning and inner displacements and each slab's far face, which DFT holds as they are. r²SCAN+rVV10 in our DFT code (PAW, 480 eV, dipole correction) relaxed up to 6 Å on each side of the interface, and the same atoms of each slab alone, for up to three pairs of endings. The values are those of the pair with the highest work of separation less what its two cuts cost in the potential.", "check_against_measurements": {"summary": "The works were compared with published values for 30 pairs. The 6 pairs of solid elements, whose values rest on estimated surface energies, were 0.27 J/m² off (root mean square), but the 24 of a metal on a carbide, nitride or boride, mostly measured as liquid drops and then raised by 28% (the median by which the solid metals' calculated surface energies exceed their liquids' measured surface tensions), were 1.3 J/m² too high on average, and their differences hardly beat predicting none (1.15 against 1.26 J/m²). The work functions of 41 faces, nearly all of elements, were 0.31 eV off, and 0.11 eV too low on average. Works between other compounds, and the distance, are unchecked. About a fifth of the library was added after this comparison: most of its magnets, ordered alloys and semimetals, every crystal of over 24 atoms, and those with Pr, Nd or a noble gas.", "properties": {"work of separation": {"bar": "missed, with an error in a change of 1.18 J/m², against a bar of 0.45 and 1.44 for predicting no change", "least_change_taken_as_resolved": "1.45 J/m²"}, "contact potential": {"bar": "missed, with an error in a change of 0.41 eV, against a bar of 0.30 and 0.82 for predicting no change", "least_change_taken_as_resolved": "0.45 eV"}}}, "known_limit": "Where a line on other endings gives only their values, their warnings weren't printed. Such an ending may have a field, charge in its bands, next to no gap or rearranged atoms, as about half of those in a test of junctions did.", "warnings": ["Nothing tests whether the two crystals would react, or whether this interface could be grown. Other faces, endings or oxygen contents can give very different values."], "substrate": {"formula": "PdCoO2", "space_group": "R-3m", "lattice_lengths_A": [2.817, 2.817, 17.74], "face": "(0001)", "cells_in_the_ending": 1, "outer_planes_before_relaxing": "Pd, O at 2.0 Å, Co at 3.0 Å", "bare_work_function_eV": 4.52}, "film": {"formula": "YPt3", "space_group": "Pm-3m", "lattice_lengths_A": [4.088, 4.088, 4.088], "face": "(111)", "cells_in_the_ending": 1, "outer_planes_before_relaxing": "YPt₃, YPt₃ at 2.4 Å", "bare_work_function_eV": 4.3}, "fit": "1 cell of YPt₃(111) on 4 of PdCoO₂(0001), with [1-10] along [1-210], in 27.5 Å² and 52 atoms; the film is strained by −2.5% and −2.5% in the plane and +2.1% along its normal", "values": {"work_of_separation_J_per_m2": 4.4, "shortest_distance_across_A": 2.77, "contact_potential_eV": -0.22}, "standard_errors": {}, "definitions": {"work_of_separation_J_per_m2": "The energy to part the interface into two relaxed slabs, with the film still strained.", "shortest_distance_across_A": "The shortest distance between an atom of the substrate and one of the film.", "contact_potential_eV": "The film's work function less the substrate's, on the bare faces that join."}, "search": ["the learned potential PET-MAD, with D3's dispersion, relaxed 32 placings of 2 pairs of endings, and has a work of separation of 4.31 J/m² for this one", "PdCoO₂ ends, before relaxing and in one cell of its face, in Pd, O at 2.0 Å, Co at 3.0 Å", "YPt₃ ends, before relaxing and in one cell of its face, in YPt₃, YPt₃ at 2.4 Å"], "other_endings": ["in the same DFT with PdCoO₂ ending in O, Co at 1.0 Å, O at 1.9 Å, which ranks 1.02 J/m² behind: contact potential −3.59 eV and work of separation 3.36 J/m²"], "bonding": "shortest distance across 2.77 Å (Pt–Pd, the film's atom first); contacts within 1.17 times their covalent radii and 0.7 Å of both atoms' shortest: Pt–Pd 32.7 per nm² at 2.77–2.81 Å, Y–Pd 10.9 per nm² at 2.86 Å", "structure": {"cell_A": [[5.634, 0.0, 0.0], [-2.817, 4.879, 0.0], [0.0, 0.0, 35.84]], "symbols": "O Co O Pd O Co O Pd O Co O Pd O Co O Pd O Co O Pd O Co O Pd O Co O Pd O Co O Pd Y Pt Pt Pt Y Pt Pt Pt Y Pt Pt Pt Y Pt Pt Pt Y Pt Pt Pt", "substrate_atoms": 32, "positions_from_the_learned_potential_A": [[1.41, 0.82, 6.95], [0.0, 1.63, 7.81], [-1.41, 2.45, 8.8], [-1.41, 2.44, 10.76], [-1.41, 2.44, 12.76], [1.41, 0.81, 13.71], [0.0, 1.62, 14.66], [-0.0, 1.68, 16.74], [0.0, 3.26, 6.95], [-1.41, 4.07, 7.81], [0.0, 0.01, 8.8], [0.0, 0.0, 10.76], [-2.82, 4.88, 12.76], [-0.0, 3.25, 13.72], [-1.42, 4.07, 14.66], [-1.37, 4.04, 16.74], [4.23, 0.82, 6.95], [2.82, 1.63, 7.81], [1.41, 2.45, 8.8], [1.41, 2.44, 10.76], [1.41, 2.44, 12.76], [4.23, 0.81, 13.71], [2.82, 1.63, 14.66], [2.82, 1.62, 16.72], [2.82, 3.26, 6.95], [1.41, 4.07, 7.81], [2.82, 0.01, 8.8], [2.82, 0.0, 10.76], [0.0, 4.88, 12.76], [2.82, 3.25, 13.71], [1.42, 4.07, 14.66], [1.37, 4.04, 16.74], [-0.0, 3.25, 28.89], [1.4, 0.81, 28.55], [4.24, 0.81, 28.55], [2.82, 3.27, 28.55], [-2.81, 4.88, 26.18], [-1.39, 2.45, 26.21], [1.4, 2.45, 26.21], [0.0, 4.86, 26.21], [2.82, 1.62, 23.81], [1.41, 4.06, 23.81], [-1.4, 4.06, 23.81], [0.0, 1.62, 23.81], [0.01, 3.25, 21.39], [1.41, 0.81, 21.42], [4.23, 0.81, 21.42], [2.82, 3.25, 21.42], [-2.81, 4.88, 19.02], [4.21, 2.43, 19.01], [1.43, 2.43, 19.01], [2.82, 0.02, 19.01]], "relaxed_positions_A": [[1.41, 0.82, 6.95], [0.0, 1.63, 7.81], [-1.41, 2.45, 8.8], [-1.41, 2.44, 10.76], [-1.4, 2.44, 12.76], [1.41, 0.81, 13.72], [0.0, 1.62, 14.68], [0.0, 1.68, 16.76], [0.0, 3.26, 6.95], [-1.41, 4.07, 7.81], [0.0, 0.01, 8.8], [0.0, 0.0, 10.76], [-2.81, 4.88, 12.76], [0.0, 3.25, 13.73], [-1.41, 4.07, 14.68], [-1.36, 4.04, 16.76], [4.23, 0.82, 6.95], [2.82, 1.63, 7.81], [1.41, 2.45, 8.8], [1.41, 2.44, 10.76], [1.41, 2.44, 12.76], [4.23, 0.81, 13.72], [2.82, 1.63, 14.68], [2.82, 1.63, 16.73], [2.82, 3.26, 6.95], [1.41, 4.07, 7.81], [2.82, 0.01, 8.8], [2.82, 0.0, 10.76], [0.0, 4.88, 12.76], [2.82, 3.26, 13.72], [1.42, 4.07, 14.68], [1.36, 4.04, 16.76], [-0.01, 3.26, 28.92], [1.39, 0.82, 28.58], [4.23, 0.81, 28.58], [2.81, 3.27, 28.57], [-2.82, 4.89, 26.21], [-1.4, 2.46, 26.24], [1.39, 2.46, 26.24], [-0.0, 4.87, 26.24], [2.81, 1.63, 23.84], [1.4, 4.07, 23.84], [-1.41, 4.07, 23.84], [-0.0, 1.63, 23.84], [0.0, 3.25, 21.42], [1.41, 0.82, 21.45], [4.22, 0.82, 21.45], [2.82, 3.25, 21.45], [-2.82, 4.88, 19.07], [4.22, 2.44, 19.03], [1.41, 2.44, 19.03], [2.82, 0.01, 19.03]], "largest_force_eV_per_A": 0.02}, "run_times": ["structure search with the learned potential PET-MAD and D3 (52 atoms): 113 s on 16 vCPUs (AMD EPYC).", "r²SCAN+rVV10 relaxation of a slab in our DFT code, 5 runs (20 to 52 atoms): 21 to 271 s each on 16 vCPUs (AMD EPYC, Intel Xeon).", "r²SCAN+rVV10 single point of a slab in our DFT code, 5 runs (20 to 52 atoms): 21 to 231 s each on 16 vCPUs (AMD EPYC, Intel Xeon)."]}